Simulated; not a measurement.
{"title": "On AgCl(100), one Ag atom takes 1 CO", "sort": "ligand addition", "process": "A model of a step in thermal atomic layer etching. Materials and reagents are varied systematically, so this pair needn't be a known or workable etch.", "surface": "AgCl(100). The reacting atom is one of the top Ag atoms, chosen for its low coordination. It starts with 4 Cl as neighbours, of which no Cl is terminal.", "notation": "Each energy is that of its equation's right side less the left, so it's negative where energy is released. What isn't in square brackets is a gas.", "series": [{"series": "On chlorides, heavier halides and chlorinated surfaces, a metal atom takes 1 CO", "what_changes": "the surface", "here": "AgCl(100)"}, {"series": "On AgCl(100), one Ag atom takes 1 of a neutral base", "what_changes": "the ligand", "here": "CO"}, {"series": "On AgCl(100), one Ag atom takes one CO after another", "what_changes": "their number", "here": 1}], "method": {"slab": "The slab was cut from the crystal, at r²SCAN+rVV10's lattice, as a stoichiometric and nonpolar one whose ending the learned potential PET-MAD chose. Both its sides were relaxed in r²SCAN+rVV10 before its lowest atoms were held. As it relaxed, its top layer sheared, which made the Ag–Cl bonds there very uneven. For this record DFT relaxed all but the 24 held atoms of the slab's 96 (Ag₄₈Cl₄₈), in a periodic cell of 14.02 by 14.02 Å at 67° (1.81 nm²) that is 27.5 Å high.", "dft": "Plane-wave PAW DFT in our DFT code, with a cutoff of 570 eV (around which the plane waves fade out), the Γ point alone, Gaussian smearing of 0.02 eV and a dipole correction. Each gas is one molecule in a box, at the same cutoff. Structures were converged on r²SCAN+rVV10's own forces, to 0.03 eV/Å unless a doubt says otherwise, by our optimiser, in which a learned potential only chooses the next point. Each energy is then a single point with a search for lower electronic states, magnetic ones included. The values in HSE06-D3(BJ), rev-vdW-DF2, RPBE and ωB97M-V are such single points on r²SCAN+rVV10's structures, and not those methods' own minima or saddles. RPBE has no dispersion term, so can put a state that dispersion binds, as it does a large adsorbed molecule, far too high.", "search": "Each changed surface was searched with the potential PET-MAD-S 1.6, learned from r²SCAN without spin, with D3(BJ) added, in 144 to 528 relaxations from random starts, short hot dynamics, ligands placed anew and hops of anions. Only forms in which every ligand is whole and bonded to the reacting atom, and no other metal atom has moved by over 1.6 Å, were counted. Those counts include a deeper search, from new starts and with more moves of anions, for the surface without its Ag atom and 1 Cl. The vacancy was also searched without the limit on moves, which gained 0.1 eV at most. Molecules' shapes and spins were searched with the learned potential OrbMol-v2. DFT relaxed the lowest one or few of each, and its own lowest is given. A lower form may exist.", "crystal": "The bulk crystal is AgCl in the space group Fm-3m, relaxed in r²SCAN+rVV10, with a 7×7×7 mesh of k-points."}, "known_errors": ["This sort of step hasn't been checked against measurements on surfaces.", "A search with twice the effort and another seed led DFT to a form of one of the changed surfaces over 0.1 eV lower in 11 of 46 repeated cases (by up to 1.33 eV). Those repeats were made without any deeper search. On halides, slabs with 1.5 to 2.1 times the atoms changed 12 cases' energies by 0.076 eV on average (2.1% of their mean size), and by at most 0.22. VASP, on the same structures and where it found the same total moments, changed 26 cases' energies by 0.035 eV on average (1.3% of their mean size), and by at most 0.18. A finer k-mesh changed 24 cases' energies by 0.007 eV on average (0.2% of their mean size), and by at most 0.08.", "With two or more ligands on the atom, one search alone can miss a far lower form. ", "Molecules and crystals passed our check of the changes between like cases, against measured or tabulated enthalpies, which include the vibrations that these energies lack. r²SCAN+rVV10's mean errors, with their shares of the enthalpies' mean size, were 0.17 eV (5%) for 19 sublimations of halides, 0.10 eV (9%) for 13 gaseous dimers and adducts, 0.31 eV (33%) for 9 gas reactions that each exchange two to four F for Cl (half of it from InF₃ alone) and 0.33 eV (35%) for 4 reactions that form gaseous acetylacetonates. In the first two groups its values mostly lie above the enthalpies. On r²SCAN+rVV10's structures the four shares were 4, 8, 50 and 52% in HSE06-D3(BJ); 11, 10, 39 and 46% in rev-vdW-DF2; 43, 42, 41 and 53% in RPBE; 4, 5, 35 and 24% in ωB97M-V.", "Energies are electronic ones, extrapolated to no smearing, with no zero-point, thermal or entropy terms and no spin–orbit coupling. They hold for this slab and coverage, and the slab's size wasn't varied for this case.", "These are differences between minima. No barrier was calculated, nor any decomposition of the ligands, and each gas is the one written molecule, though some would condense or form larger ones."], "doubts": ["Some of these results are doubtful; see the notes after them."], "values": [{"quantity": "energy to take up the last ligand", "definition": "[the starting surface] + CO → [the surface with 1 CO on its Ag atom]", "eV": {"r²SCAN+rVV10": -0.45, "HSE06-D3(BJ)": -0.42, "rev-vdW-DF2": -0.38, "RPBE": -0.07, "ωB97M-V": -0.3}, "agreement": "The 4 methods with dispersion agree on the sign, and span 0.15 eV, or 33% of r²SCAN+rVV10's value. RPBE, without dispersion, has the same sign as r²SCAN+rVV10."}, {"quantity": "energy for the atom to leave with its ligands", "definition": "[the surface with 1 CO on its Ag atom] → [the surface without its Ag atom and 1 Cl] + AgCl(CO)", "eV": {"r²SCAN+rVV10": 2.04, "HSE06-D3(BJ)": 2.12, "rev-vdW-DF2": 1.38, "RPBE": -0.1, "ωB97M-V": 2.46}, "agreement": "The 4 methods with dispersion agree on the sign, and span 1.08 eV, or 53% of r²SCAN+rVV10's value. RPBE, without dispersion, has the opposite sign to r²SCAN+rVV10."}, {"quantity": "energy for the atom to leave as its plain halide", "definition": "[the starting surface] → [the surface without its Ag atom and 1 Cl] + AgCl", "eV": {"r²SCAN+rVV10": 3.09, "HSE06-D3(BJ)": 2.92, "rev-vdW-DF2": 2.4, "RPBE": 0.99, "ωB97M-V": 3.15}, "agreement": "The 4 methods with dispersion agree on the sign, and span 0.75 eV, or 24% of r²SCAN+rVV10's value. RPBE, without dispersion, has the same sign as r²SCAN+rVV10."}, {"quantity": "energy of the whole removal from this site", "definition": "[the starting surface] + CO → [the surface without its Ag atom and 1 Cl] + AgCl(CO)", "eV": {"r²SCAN+rVV10": 1.59, "HSE06-D3(BJ)": 1.69, "rev-vdW-DF2": 0.99, "RPBE": -0.16, "ωB97M-V": 2.16}, "agreement": "The 4 methods with dispersion agree on the sign, and span 1.17 eV, or 74% of r²SCAN+rVV10's value. RPBE, without dispersion, has the opposite sign to r²SCAN+rVV10."}, {"quantity": "energy of the whole removal from the bulk crystal", "definition": "[one Ag atom's share of the bulk crystal] + CO → AgCl(CO)", "eV": {"r²SCAN+rVV10": 1.04, "HSE06-D3(BJ)": 1.22, "rev-vdW-DF2": 0.66, "RPBE": -0.1, "ωB97M-V": 1.38}, "agreement": "The 4 methods with dispersion agree on the sign, and span 0.72 eV, or 69% of r²SCAN+rVV10's value. RPBE, without dispersion, has the opposite sign to r²SCAN+rVV10."}], "states": {"about": "All of these are r²SCAN+rVV10's, unless a key names another method. An atom's number is its place in the cell, and a bonded neighbour is any atom within about 1.3 times the sum of the covalent radii. A slab's gap and edges are those of the whole thin slab at its k-points, surface states and underside included, so they aren't the material's own. Where a molecule has no bound empty level, its LUMO is a state of its box. The dipole is the whole cell's, and is positive where its positive end is on top. Numbers differ from state to state. Positions are those of the reacting atom, its ligands and their bonded neighbours, or of the atoms around a vacancy, with the vacuum along +z.", "each": [{"state": "the starting surface", "formula": "Ag₄₈Cl₄₈", "bonded_neighbours_Å": {"Ag46": "Cl79 2.55, Cl84 2.58, Cl71 2.71, Cl83 2.85"}, "bonds_that_tie_it_to_the_surface_Å": {"Ag46": [2.55, 2.58, 2.71, 2.85]}, "bader_charges_e": {"Ag46": 0.59}, "gap_eV": {"r²SCAN+rVV10": 1.77, "HSE06-D3(BJ)": 2.72}, "band_edges_from_the_vacuum_eV": {"r²SCAN+rVV10": {"highest_filled": -6.19, "lowest_empty": -4.42}, "HSE06-D3(BJ)": {"highest_filled": -6.84, "lowest_empty": -4.13}}, "dipole_e_Å": -0.01, "positions_Å": "Ag46 6.80 3.59 14.07; Cl71 6.50 4.35 11.48; Cl79 9.25 3.05 14.49; Cl83 6.01 0.88 14.49; Cl84 4.42 4.50 14.48"}, {"state": "the surface with 1 CO on its Ag atom", "formula": "Ag₄₈COCl₄₈", "other_starts_relaxed_by_dft_lie_higher_by_eV": [0.0, 0.01, 0.04], "bonded_neighbours_Å": {"Ag46": "C97 2.10, Cl71 2.54, Cl84 2.72, Cl83 2.86"}, "bonds_that_tie_it_to_the_surface_Å": {"Ag46": [2.54, 2.72, 2.86]}, "ligands'_bonds_to_metal_atoms_Å": ["CO: C97–Ag46 2.10"], "rise_from_its_starting_place_Å": 0.33, "bader_charges_e": {"Ag46": 0.64, "C97": 1.19, "sum over the ligands": 0.04}, "gap_eV": {"r²SCAN+rVV10": 1.77, "HSE06-D3(BJ)": 2.71}, "band_edges_from_the_vacuum_eV": {"r²SCAN+rVV10": {"highest_filled": -5.98, "lowest_empty": -4.21}, "HSE06-D3(BJ)": {"highest_filled": -6.62, "lowest_empty": -3.91}}, "dipole_e_Å": 0.15, "positions_Å": "Ag46 6.54 3.85 14.40; Cl71 6.56 4.28 11.89; Cl83 5.90 1.05 14.43; Cl84 3.95 4.67 14.48; C97 7.22 3.85 16.38; O98 7.59 3.84 17.44"}, {"state": "CO", "formula": "CO", "bader_charges_e": {"C1": 1.21}}, {"state": "the surface without its Ag atom and 1 Cl", "formula": "Ag₄₇Cl₄₇", "other_starts_relaxed_by_dft_lie_higher_by_eV": [0.01, 0.16], "bonded_neighbours_Å": {"Cl69": "Ag24 2.60, Ag30 2.71, Ag34 2.71, Ag33 2.76, Ag32 2.86", "Cl82": "Ag39 2.48, Ag46 2.49, Ag34 2.65", "Ag34": "Cl82 2.65, Cl69 2.71, Cl58 2.76, Cl66 2.82, Cl67 2.84, Cl52 2.86", "Cl81": "Ag45 2.51, Ag33 2.61, Ag38 2.66", "Ag24": "Cl69 2.60, Cl77 2.65, Cl54 2.75, Cl60 2.76, Cl58 2.77", "Ag41": "Cl79 2.47, Cl74 2.50, Cl54 2.70", "Ag33": "Cl81 2.61, Cl68 2.69, Cl69 2.76, Cl66 2.79, Cl62 2.82", "Ag46": "Cl82 2.49, Cl72 2.54, Cl66 2.76"}, "gap_eV": {"r²SCAN+rVV10": 1.71, "HSE06-D3(BJ)": 2.66}, "dipole_e_Å": -0.06, "positions_Å": "Ag24 9.19 3.85 11.72; Ag33 3.93 4.81 11.72; Ag34 5.93 1.69 11.89; Ag41 9.21 6.26 14.03; Ag46 3.26 1.93 14.31; Cl69 6.64 4.30 11.65; Cl81 3.79 4.83 14.33; Cl82 5.59 1.06 14.45"}, {"state": "AgCl(CO)", "formula": "AgCOCl", "bonded_neighbours_Å": {"Ag1": "C3 1.96, Cl2 2.25"}, "bader_charges_e": {"Ag1": 0.56, "Cl2": -0.58, "C3": 1.16}, "homo_lumo_gap_eV": {"r²SCAN+rVV10": 3.53, "HSE06-D3(BJ)": 4.42}, "positions_Å": "Ag1 8.14 8.15 8.16; Cl2 8.91 6.23 9.05; C3 7.48 9.82 7.38; O4 7.09 10.78 6.94"}, {"state": "AgCl", "formula": "AgCl", "bonded_neighbours_Å": {"Ag1": "Cl2 2.28"}, "bader_charges_e": {"Ag1": 0.55, "Cl2": -0.55}}]}, "notes_on_the_results": {"doubts": ["As it relaxed in r²SCAN+rVV10, the slab sheared. Every Ag now has another at about 3.1 Å, against 3.9 in the crystal, so this may not be the real face."]}, "run_times": ["r²SCAN+rVV10 relaxation in our DFT code, with the learned potential PET-MAD choosing the steps, 11 runs (94 to 98 atoms): 35 to 207 s each on 16 vCPUs (AMD EPYC, Intel Xeon).", "r²SCAN+rVV10 single point in our DFT code, with a search for lower electronic states, 11 runs (94 to 98 atoms): 94 to 492 s each on 16 vCPUs (AMD EPYC, Intel Xeon).", "search for low forms with the learned potential PET-MAD and D3(BJ), 5 runs (94 to 98 atoms): 938 to 2,705 s each on 16 vCPUs (AMD EPYC, Intel Xeon).", "search for low forms with the learned potential PET-MAD and D3(BJ) (96 atoms): 1,474 s on 32 vCPUs (AMD EPYC).", "rev-vdW-DF2 single point in our DFT code, with a search for lower electronic states, 4 runs (94 to 98 atoms): 47 to 97 s each on 16 vCPUs (AMD EPYC).", "RPBE single point in our DFT code, with a search for lower electronic states, 4 runs (94 to 98 atoms): 36 to 55 s each on 16 vCPUs (AMD EPYC).", "HSE06-D3(BJ) single point in our DFT code, with a search for lower electronic states, 3 runs (94 to 96 atoms): 20 to 24 s each on one H200.", "ωB97M-V single point in our DFT code, with a search for lower electronic states, 3 runs (94 to 96 atoms): 50 to 63 s each on one H200.", "HSE06-D3(BJ) single point in our DFT code, with a search for lower electronic states (98 atoms): 788 s on 16 vCPUs (AMD EPYC).", "ωB97M-V single point in our DFT code, with a search for lower electronic states (98 atoms): 4,621 s on 16 vCPUs (Intel Xeon).", "search for a molecule's low forms with the learned potential OrbMol-v2, 3 runs (2 to 4 atoms): 7 to 22 s each on 8 vCPUs (AMD EPYC).", "r²SCAN+rVV10 relaxation of a molecule in our DFT code, with the learned potential OrbMol-v2 choosing the steps, 3 runs (2 to 4 atoms): 11 to 42 s each on 16 vCPUs (AMD EPYC, Intel Xeon).", "r²SCAN+rVV10 single point of a molecule in our DFT code, with a search for lower electronic states, 3 runs (2 to 4 atoms): 36 to 66 s each on 8 vCPUs (AMD EPYC, AMD EPYC 9755).", "rev-vdW-DF2 single point of a molecule in our DFT code, with a search for lower electronic states, 3 runs (2 to 4 atoms): 18 to 131 s each on 8 vCPUs (AMD EPYC, Intel Xeon).", "RPBE single point of a molecule in our DFT code, with a search for lower electronic states, 3 runs (2 to 4 atoms): 11 to 51 s each on 8 vCPUs (AMD EPYC, Intel Xeon).", "HSE06-D3(BJ) single point of a molecule in our DFT code, with a search for lower electronic states, 3 runs (2 to 4 atoms): 18 to 144 s each on 8 vCPUs (AMD EPYC, Intel Xeon).", "ωB97M-V single point of a molecule in our DFT code, with a search for lower electronic states, 3 runs (2 to 4 atoms): 62 to 363 s each on 8 vCPUs (AMD EPYC, Intel Xeon).", "r²SCAN+rVV10 single point of the bulk crystal in our DFT code, with a search for lower electronic states (2 atoms): 4 s on 16 vCPUs (AMD EPYC).", "rev-vdW-DF2 single point of the bulk crystal in our DFT code, with a search for lower electronic states (2 atoms): 7 s on 16 vCPUs (AMD EPYC).", "RPBE single point of the bulk crystal in our DFT code, with a search for lower electronic states (2 atoms): 3 s on 16 vCPUs (AMD EPYC).", "HSE06-D3(BJ) single point of the bulk crystal in our DFT code, with a search for lower electronic states (2 atoms): 17 s on one H200.", "ωB97M-V single point of the bulk crystal in our DFT code, with a search for lower electronic states (2 atoms): 15 s on one H200."]}